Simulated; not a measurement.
{"formula": "Cr2FeAl", "space_group": "F-43m", "property": "magnetocrystalline anisotropy and orbital moments", "method": {"name": "r²SCAN with spin–orbit coupling, by second variation with a local stand-in for r²SCAN's exchange–correlation kernel in the spins' response", "program": "dft", "known_error": "Our tests hardly cover such a crystal, and so don't give its error."}, "notes": ["These values belong to the calculated collinear order, which may well not be the real one, and another order would have others.", "The crystal and its order are cubic, so to second order in the coupling no direction is favoured. The fourth-order constant that is left isn't calculated.", "Orbital moments are means over a site's atoms, within atomic spheres, in second variation, and positive where parallel to the atom's spin.", "The finest k-mesh has 343 points, with 41 empty bands and a smearing of 0.05 eV.", "The remaining notes are on the crystal's structure and ground state.", "r²SCAN puts the magnetic metals Cr, Fe and Co too low in energy beside many of their compounds, so one that has been made can seem unstable, most of all where that element is among its competing phases.", "r²SCAN can choose the wrong magnetic order, or give one to a crystal that really has none."], "caution": "Some of these results are doubtful; see the notes after them.", "values": {"anisotropy_constant_MJ_per_m3": null, "spin_magnetisation_T": 0.23, "orbital_moments_μB": {"spins along a": {"Cr1": -0.007, "Cr2": -0.014, "Fe": 0.04, "Al": -0.003}}}, "structure": {"cell": {"a": 5.863}, "sites": [["Cr", "4a", 0, 0, 0], ["Cr", "4c", 0.25, 0.25, 0.25], ["Fe", "4b", 0.5, 0.5, 0.5], ["Al", "4d", 0.75, 0.75, 0.75]], "relaxed_in": "r²SCAN", "starting_structure": "a calculated one from the Open Quantum Materials Database"}, "ground_state": {"method": "r²SCAN", "program": "dft", "energy_above_hull_meV_per_atom": 177, "magnetic_order": "ferrimagnetic"}, "notes_on_the_results": {"notes": ["In the calculated order, spins are opposed in all of the Cr1–Cr2 pairs at 2.54 Å and in all of the Cr2–Fe pairs at 2.54 Å. An element's sites are numbered as they come in the structure. The real crystal's pattern can be another.", "These values may be far off, even in sign, since it is an insulator whose Cr has three d electrons, but doesn't lie in an octahedron of anions.", "Spin–orbit coupling is added to the collinear state by second variation. In r²SCAN the spin moments within atomic spheres are Cr1 2.60, Cr2 −2.47, Fe 0.74 μB. Without spin–orbit coupling, and on a rough k-mesh, the gap is about 0.2 eV.", "The remaining notes are on the crystal's structure and ground state.", "Calculated moments can open a gap as narrow as this crystal's in one that is really a metal, as r²SCAN's do in TaSe₂, though a real gap may also be wider."]}, "run_times": {"this_property": ["r²SCAN single point with force-theorem magnetic anisotropy (4 atoms, 7×7×7 k-mesh, spin-polarised): 22 s on 4 vCPUs (Intel Xeon)."]}}